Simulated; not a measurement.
{"formula": "C10H10Br8N2Sn", "space_group": "P-1", "property": "effective masses", "method": {"name": "r²SCAN+rVV10 without spin–orbit coupling or phonons, as the bare bands' conductivity masses, averaged over each edge's carriers at 300 K", "program": "The DFT code and BoltzTraP2 26.3.1"}, "notes": ["A carrier's mass is the harmonic mean over directions.", "The distance to the next band is the least at one k-point, among the states within 0.1 eV of the edge.", "Spin–orbit coupling on its heavy atoms can change the masses markedly.", "Values are capped at 50 mₑ. A heavier mass is only rough, and the interpolation's noise can make it far too light.", "Coordinates of k are in the reciprocal axes of the conventional cell.", "The remaining notes are on the crystal's structure and ground state.", "In a crystal of molecules, the gap in r²SCAN+rVV10 was typically 35 to 45% narrower than by G₀W₀ in our tests."], "caution": "Some of these results are doubtful; see the notes after them.", "structure": {"cell": {"a": 7.287, "b": 8.195, "c": 9.372, "alpha": 72.3, "beta": 67.65, "gamma": 82.19}, "sites": [["N", "2i", 0.4519, 0.6533, 0.2762], ["H", "2i", 0.126, 0.3813, 0.5791], ["H", "2i", 0.2743, 0.2004, 0.3894], ["H", "2i", 0.3438, 0.3817, 0.9363], ["H", "2i", 0.4559, 0.682, 0.8729], ["H", "2i", 0.5044, 0.7741, 0.2479], ["Sn", "1a", 0, 0, 0], ["C", "2i", 0.2388, 0.4299, 0.4623], ["C", "2i", 0.3058, 0.5942, 0.418], ["C", "2i", 0.3235, 0.3302, 0.3561], ["C", "2i", 0.463, 0.4418, 0.8277], ["C", "2i", 0.4727, 0.3951, 0.2095], ["Br", "2i", 0.0598, 0.669, 0.0976], ["Br", "2i", 0.2051, 0.7396, 0.551], ["Br", "2i", 0.2228, 0.0559, 0.142], ["Br", "2i", 0.3121, 0.021, 0.7322]], "relaxed_in": "r²SCAN+rVV10", "starting_structure": "a measured one from the Crystallography Open Database"}, "values": {"electron_mass_mₑ": 2.2, "electron_masses_by_direction_mₑ": {"at 12° from [10−1]": 1.1, "at 12° from the normal to the ac plane": 3.3, "at 12° from [101]": 9.1}, "electron_density_of_states_mass_mₑ": 2.6, "effective_density_of_conduction_states_at_300_K_per_cm3": 1e+20, "conduction_bottom_at": "Γ", "distance_to_the_next_conduction_band_eV": 0.35, "hole_mass_mₑ": 8.3, "hole_masses_by_direction_mₑ": {"at 3° from b": 3.5, "at 11° from a": 18, "at 10° from the normal to the ab plane": "over 50"}, "hole_density_of_states_mass_mₑ": 8.8, "effective_density_of_valence_states_at_300_K_per_cm3": 6.5e+20, "valence_top_at": "zone-boundary point k = (0, 0.5, 0.5)", "distance_to_the_next_valence_band_eV": 0.02}, "ground_state": {"method": "r²SCAN+rVV10", "program": "dft", "energy_above_hull_meV_per_atom": 182, "magnetic_order": "none"}, "notes_on_the_results": {"notes": ["Holes, whose edge lies at the zone-boundary point k = (0, 0.5, 0.5): 3.47 mₑ at 3° from b, 18.2 at 11° from a and 57 at 10° from the normal to the ab plane, with a harmonic mean of 8.32. Their density-of-states mass, with all bands and valleys, is 8.77 mₑ. At the edge's own wavevector, the next band lies 0.16 eV lower. Among the states within 0.1 eV of the edge, that vertical distance falls to about 0.02 eV."], "on_the_method": {"known_error": "We have no test on crystals of molecules or on bands as narrow as its holes', whose masses depend strongly on the functional, and whose real carriers often hop as small polarons."}}, "run_times": {"this_property": ["r²SCAN+rVV10 single point with band energies, 6 runs (31 atoms, 24 k-points): from 5 s (bands at 1 k-point) to 47 s (bands at 320 k-points) on 16 vCPUs, summing to 2.6 min.", "BoltzTraP2, band interpolation and Boltzmann transport (31 atoms, 8 bands, 592 irreducible k-points): 7 s on 4 vCPUs (Intel Xeon).", "Together these used 42 vCPU-minutes."]}}